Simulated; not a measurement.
{"formula": "Re", "space_group": "P6_3/mmc", "property": "a first look at the mean thermal expansion and, from orthorhombic up, each axis's", "method": {"name": "quasi-harmonic phonons in a learned potential, starting from the crystal as relaxed in r²SCAN", "program": "the learned potential PET-OMat", "settings": {"potential": "PET-OMat"}, "run_in": "PET-OMat", "by_quantity": ["Grüneisen parameter: PET-OMat, quasi-harmonic to first order, on a structure that the potential relaxed and DFT didn't, at 300 K", "heat capacity: PET-OMat, quasi-harmonic to first order, at constant pressure, on a structure that the potential relaxed and DFT didn't, at 300 K", "linear thermal expansion: PET-OMat, quasi-harmonic to first order, on a structure that the potential relaxed and DFT didn't, at 300 K; a mean over directions", "mean linear thermal expansion: PET-OMat, quasi-harmonic to first order, on a structure that the potential relaxed and DFT didn't; a mean over directions"], "in_general": "The potential, not DFT, relaxes the crystal, whose phonons are calculated with it pulled and pushed. Grüneisen's relation gives the expansion, at the volume of 0 K. A potential's phonons can change erratically with strain. Which axis expands most is often wrong. The potential gives the forces and stresses. Our own scripts relax the crystal and take its compliance and force constants by finite differences, phonopy interpolates those, and the scripts sum over the modes.", "caveats": ["This first-order formula was chosen here over the full quasi-harmonic one because it matched measured expansions better, and this crystal may have been among those compared."]}, "caution": "Some of these results are doubtful; see the notes after them.", "structure": {"cell": {"a": 2.758, "c": 4.462}, "sites": [["Re", "2c", "1/3", "2/3", 0.25]], "relaxed_in": "r²SCAN", "starting_structure": "a measured one from the Crystallography Open Database"}, "values": {"mean_linear_thermal_expansion_at_300_K_by_a_learned_potential_in_10⁻⁶/K": 9.6, "mean_linear_thermal_expansion_from_300_to_1000_K_by_a_learned_potential_in_10⁻⁶/K": 9.8, "mean_Grüneisen_parameter_at_300_K_by_a_learned_potential": 3.42, "thermal_pressure_coefficient_at_300_K_by_a_learned_potential_in_MPa/K": 9.1, "Reuss_bulk_modulus_at_300_K_by_a_learned_potential_in_GPa": null, "heat_capacity_at_constant_pressure_at_300_K_by_a_learned_potential_in_J/(K·mol_of_atoms)": 24.9, "thermal_expansion_along_a_at_300_K_by_a_learned_potential_in_10⁻⁶/K": 8.6, "thermal_expansion_along_b_at_300_K_by_a_learned_potential_in_10⁻⁶/K": 8.6, "thermal_expansion_along_c_at_300_K_by_a_learned_potential_in_10⁻⁶/K": 11.5}, "notes_on_the_results": {"notes": ["Thermal expansion, quasi-harmonic to first order, in the learned potential PET-OMat, which learned PBE. The potential itself relaxed the crystal, to 15.04 Å³ per atom, and every value here is for that structure, which DFT didn't relax. The phonons are on a dense mesh, with the crystal pulled and pushed a little. The axes are those of its cell in P6_3/mmc, with a = 2.79 and c = 4.47 Å. The values along them are very unsure: the length of our pulls alone can part two equivalent directions by 10 × 10⁻⁶/K, as it did when hcp Zr was treated as orthorhombic. It leaves out electrons, spins, defects, melting and other changes of phase, and any anharmonicity beyond the modes' shift with strain.", "At 300 K the mean linear coefficient is 9.6 × 10⁻⁶/K: 8.6 across c and 11.5 along c. The mean coefficient is 7.5 at 100 K, 9.2 at 200 K, 9.7 at 400 K, 9.8 at 500 K, 9.8 at 700 K, 9.8 at 1000 K and 9.9 at 1300 K, and averages 9.8 from 300 to 1000 K. The modes and the stiffness are kept as at 0 K, so a real crystal's coefficient usually rises further when hot.", "At 300 K the coefficient is the mean Grüneisen parameter, 3.42, times the heat capacity, 2.66 J/(K cm³), over three times the bulk modulus, 317.3 GPa by Reuss's bound, all at the volume that zero-point motion gives at 0 K. The first two multiply to the thermal pressure coefficient, by which the pressure rises at fixed volume: 9.10 MPa/K.", "The lowest third of the modes, at 90 cm⁻¹ on average, have a Grüneisen parameter of 3.49, and add 3.3 × 10⁻⁶/K to the mean coefficient. For the middle third (124 cm⁻¹) those are 3.60 and 3.4, and for the highest (166 cm⁻¹) 3.18 and 2.9.", "If the cell were held, the thermal pressure would grow by 8.77 across c and 9.80 along c, in MPa/K. The compliances that turn that into strain, at the volume of 0 K, are S₁₁ + S₁₂ = 1.73, S₁₃ = −0.67 and S₃₃ = 2.37 per TPa.", "Zero-point motion changes the static crystal's volume by +0.27%, and warming to 300 K by a further +0.65%. The bulk modulus, 314.3 GPa in the static crystal, rises with that, where a crystal's usually falls. So the 324.2 GPa that it comes to when warm isn't counted as a result, and the coefficients, which are divided by it, are less sure. The heat capacity at 300 K is 24.1 J/(K·mol of atoms) at constant volume, and 24.9 at constant pressure."], "on_the_method": {"caveats": ["The phonons are on a dense mesh, with the crystal pulled and pushed a little. The axes are those of its cell in P6_3/mmc, with a = 2.79 and c = 4.47 Å. The values along them are very unsure: the length of our pulls alone can part two equivalent directions by 10 × 10⁻⁶/K, as it did when hcp Zr was treated as orthorhombic. It leaves out electrons, spins, defects, melting and other changes of phase, and any anharmonicity beyond the modes' shift with strain."]}}, "run_times": {"this_calculation": ["The learned potential PET-OMat, relaxation (2 atoms): 10 s on 4 vCPUs (AMD EPYC).", "The learned potential PET-OMat, relaxation, and quasi-harmonic phonons in supercells (2-atom unit cell): 27 s on 4 vCPUs (AMD EPYC).", "Together these used 2.5 vCPU-minutes."]}}